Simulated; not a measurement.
{"formula": "Ca6Si2NF", "space_group": "Fm-3m", "property": "elastic stiffness", "method": {"name": "r²SCAN, from the stresses under strains of about 1% with the atoms relaxed, at 0 K", "program": "dft", "known_error": "In our tests of r²SCAN on semiconductors and insulators without moments, the bulk modulus was typically 6% from the measured one (167 crystals), and the shear modulus 4%, mostly too high (57)."}, "notes": ["The constants are the independent ones, in Voigt's notation.", "The first three moduli are a polycrystal's, as Hill's means of Reuss's and Voigt's bounds, and they give the sound speeds and the Debye temperature. The hydrostatic bulk modulus is a single crystal's, in the limit of zero pressure. The minimum conductivity is Cahill's estimate of what vibrations alone would carry in the same solid fully disordered, at high temperature, and isn't the crystal's.", "An elastically stable crystal can still have unstable vibrations."], "caution": "The crystal's structure or ground state is in some doubt; see the notes after the results.", "structure": {"cell": {"a": 9.524}, "sites": [["Ca", "24e", 0.2426, 0, 0], ["Si", "8c", 0.25, 0.25, 0.25], ["N", "4a", 0, 0, 0], ["F", "4b", 0.5, 0.5, 0.5]], "relaxed_in": "r²SCAN", "starting_structure": "a calculated one from the Alexandria database"}, "values": {"bulk_modulus_GPa": 55.5, "shear_modulus_GPa": 47.3, "young_modulus_GPa": 111, "poisson_ratio": 0.17, "elastically_stable": true, "elastic_constants_GPa": {"C11": 122, "C12": 22.1, "C44": 45.6}, "density_g_per_cm3": 2.53, "hydrostatic_bulk_modulus_GPa": 55.5, "bulk_modulus_bounds_GPa": [55.5, 55.5], "shear_modulus_bounds_GPa": [47.3, 47.4], "universal_anisotropy_index": 0.01, "bulk_over_shear_modulus": 1.17, "young_moduli_along_x_y_z_GPa": [115, 115, 115], "linear_compressibilities_along_x_y_z_per_TPa": [6.01, 6.01, 6.01], "longitudinal_sound_speed_km_per_s": 6.84, "transverse_sound_speed_km_per_s": 4.32, "mean_sound_speed_km_per_s": 4.75, "debye_temperature_K": 508, "minimum_lattice_thermal_conductivity_W_per_m_K": 1.1}, "ground_state": {"method": "r²SCAN", "program": "dft", "energy_above_hull_meV_per_atom": 0, "magnetic_order": "none"}, "notes_on_the_results": {"notes": ["The remaining notes are on the crystal's structure and ground state.", "In r²SCAN, a gap as narrow as this crystal's is often half the real one, or less."]}, "run_times": {"this_property": ["r²SCAN relaxation in a fixed cell for the elastic constants, 2 runs (10 atoms, 10×10×10 k-mesh, 4 steps): 50 to 59 s each on 16 vCPUs (AMD EPYC)."]}}